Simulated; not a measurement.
{"formula": "CaPtAuAl2", "space_group": "P4/nmm", "property": "Mössbauer parameters", "of": {"nucleus": "197Au"}, "method": {"name": "r²SCAN", "program": "dft", "known_error": "Those of linear gold(I) were 11 to 38% too small, and those of square-planar gold(III) up to 1.9 mm/s off, most of all where the measured one is near zero."}, "notes": ["Spin–orbit coupling is left out, which can move the gradients at and beside Pt and Au. In our tests it moved some heavy elements' by next to nothing, and Bi's in Bi₂Se₃ by over half.", "The line was fitted to shifts from −1.47 to +2.45 mm/s, so one outside that range may be further off."], "structure": {"origin_choice": 2, "cell": {"a": 4.362, "c": 10.232}, "sites": [["Ca", "2c", 0.25, 0.25, 0.2517], ["Pt", "2c", 0.25, 0.25, 0.6259], ["Au", "2a", 0.75, 0.25, 0], ["Al", "2b", 0.75, 0.25, 0.5], ["Al", "2c", 0.25, 0.25, 0.8647]], "relaxed_in": "r²SCAN", "starting_structure": "a calculated one from the Open Quantum Materials Database"}, "values": {"sites": {"Au": {"isomer_shift_mm_per_s": null, "quadrupole_splitting_mm_per_s": 0.59, "Vzz_1e21_V_per_m2": 5.59, "asymmetry": 0, "Vzz_axis": "along c"}}}, "ground_state": {"method": "r²SCAN", "program": "dft", "energy_above_hull_meV_per_atom": 38, "magnetic_order": "none"}, "notes_on_the_results": {"notes": ["The parameters are for atoms at rest. Velocities are for the γ ray of 77.3 keV. The splitting has the sign of eQVzz, for the ground level's tabulated quadrupole moment Q of +547 mb (Stone, IAEA, INDC(NDS)-0833, 2021).", "At Au the isomer shift comes out as +4.56 mm/s.", "By Löwdin's projections in the DFT code, Au's d orbitals hold 9.62 electrons, and dxy + dx²−y² − (dxz + dyz)/2 − dz² is 0.00, with z along the axis of Vzz. These counts move charge from anions to cations, so they compare only between sites with like neighbours, and to about 0.03 electron. A positive imbalance makes Vzz more positive, but uneven p orbitals, which aren't counted, often outweigh it.", "The isomer shift is against a source in Pt, from the density at the nucleus by a straight line that is fitted to the measured shifts of 12 sites. It misses those by nearly a fifth of their range, so the shift isn't given as a value."]}, "run_times": {"this_property": ["r²SCAN single point with electric field gradients (10 atoms, 2,028 k-points): 2.8 min on 4 vCPUs (Intel Xeon).", "r²SCAN single point with electric field gradients on a coarser k-mesh as a check (10 atoms, 968 k-points): 42 s on 4 vCPUs (Intel Xeon).", "r²SCAN single point (10 atoms, 432 k-points): 23 s on 4 vCPUs (AMD EPYC).", "Together these used 16 vCPU-minutes."]}}